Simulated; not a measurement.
{"formula": "CuIn2PS2", "space_group": "I-4m2", "property": "band gap under pressure", "method": {"name": "r²SCAN, from cells of slightly less and more volume with the shape and atoms relaxed, at 0 K", "program": "dft", "known_error": "In our tests of r²SCAN on nine mostly stiff crystals without moments, the gap's dE/d ln V was on average 1.0 eV from the measured one and its dE/dP 7 meV per GPa, though a soft crystal's error per GPa can be many times that."}, "notes": ["The remaining notes are on the crystal's structure and ground state.", "r²SCAN puts Cu's and Ag's filled d levels too high, so such a compound's gap is typically 0.6 to 1.1 eV too narrow, and can close."], "structure": {"cell": {"a": 4.039, "c": 16.707}, "sites": [["Cu", "2a", 0, 0, 0], ["In", "4e", 0, 0, 0.3409], ["P", "2c", 0, 0.5, 0.25], ["S", "4f", 0, 0.5, 0.5699]], "relaxed_in": "r²SCAN", "starting_structure": "a calculated one, made by putting other elements into a structure from the Materials Project or the Crystallography Open Database and relaxing it with the learned potential PET-OMat"}, "values": {"gap_slope_with_pressure_meV_per_GPa": 44.6, "gap_slope_with_log_volume_eV": -3.17, "least_direct_gap_slope_with_log_volume_eV": -3.17, "hydrostatic_bulk_modulus_GPa": 71.1}, "ground_state": {"method": "r²SCAN", "program": "dft", "energy_above_hull_meV_per_atom": 16, "band_gap_eV": 0.22, "magnetic_order": "none"}, "notes_on_the_results": {"notes": ["With 1% less and more volume (steps of 0.01 in ln V), and the shape and atoms relaxed, the pressure changes by +0.73 and −0.69 GPa, which is a bulk modulus of 71.1 GPa. Each 1% of volume changes a by 0.31% and c by 0.38%.", "The r²SCAN gap changes by +32 meV when squeezed and by −32 meV when stretched, so dE/d ln V is −3.17 eV and dE/dP is 44.6 meV per GPa.", "The gap stays direct, so the least direct gap has nearly the same slope."]}, "run_times": {"this_property": ["r²SCAN relaxation in a fixed cell, 5 runs (6 atoms, 400 k-points): from 13 s (1 step) to 27 s (4 steps) on 4 vCPUs (AMD EPYC), summing to 99 s.", "r²SCAN single point with band energies, 3 runs (6 atoms, 243 k-points, bands at 87 k-points): 15 to 16 s each on 4 vCPUs (AMD EPYC), summing to 47 s.", "Together these used 9.7 vCPU-minutes."]}}